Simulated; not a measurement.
{"material": "RuAl(110) on Ti-ended Ti₅Si₃(0001) (Mn₅Si₃ structure)", "family": "metal films on ceramics with which they would react", "design": {"metal": "RuAl(110)", "substrate": "Ti5Si3(0001):Ti"}, "interface": "RuAl(110) on Ti-ended Ti₅Si₃(0001) (Mn₅Si₃ structure)", "metal_structure": "caesium chloride", "model": "A clean film on a clean face, at 0 K. It is strained to a common cell with at least six of its atoms to a layer, and never to a smaller one or a multiple of that, even where the two lattices match, so it usually meets the face at many different sites. The work of adhesion is the work to part them, or twice the metal's surface energy if that is less. The contact angle follows from it by the Young–Dupré equation.", "method": "r²SCAN+rVV10 with PAW at 450 eV, in the DFT code. The learned potential PET-MAD searched for the face's reconstruction and the film's placing, and DFT relaxed the lowest that it found, with the ceramic's lower half held and the film's outer layers rigid. There is no dipole correction. Each material's crystal and surface energy, and an insulator's band edges, were calculated once beforehand, and aren't among this design's timed runs.", "check_against_measurements": {"summary": "This method failed its check. On 45 pairs that would react, changes in the work of adhesion were 1.3 J/m² from those of liquid drops, mostly read at second hand, where 0.45 was allowed and predicting none gives 0.94. Under half of the large changes had the right sign. The drops' works were divided by 0.78, for temperature. A real drop lies on the products of its reaction, while this film lies on the unreacted crystal. The angle was not scored, and the height and any barrier are unchecked.", "properties": {}}, "warnings": ["This face's ending names its highest atoms, or an ionic crystal's highest cation, which needn't make up its whole outer plane.", "The film is perfectly ordered, and none of its elements is let gather at a face. Its contact angle is only formal."], "caution": "Some of these results are doubtful; see the notes after them.", "work_of_adhesion_J_per_m2": 3.75, "work_to_part_J_per_m2": 3.75, "work_to_part_before_sides_relax_J_per_m2": 5.17, "work_to_part_by_PET_MAD_J_per_m2": 3.25, "given_back_as_sides_relax_J_per_m2": {"film": 1.07, "ceramic": 0.35}, "contact_angle_degrees": 67, "metal_surface_energy_J_per_m2": 2.7, "ceramic_surface_energy_mean_of_both_faces_J_per_m2": 2.35, "first_layer_above_highest_ceramic_atom_angstrom": 1.23, "first_layer_to_nearest_ceramic_atom": {"Al–Ti": {"least_angstrom": 2.49, "mean_angstrom": 2.71, "film_atoms": 11, "film_atoms_near_the_least": 9, "near_means_within_angstrom": 0.35}, "Al–Si": {"least_angstrom": 2.7, "mean_angstrom": 3.15, "film_atoms": 11, "film_atoms_near_the_least": 4, "near_means_within_angstrom": 0.35}, "Ru–Ti": {"least_angstrom": 2.21, "mean_angstrom": 2.5, "film_atoms": 11, "film_atoms_near_the_least": 7, "near_means_within_angstrom": 0.35}, "Ru–Si": {"least_angstrom": 2.46, "mean_angstrom": 3.01, "film_atoms": 11, "film_atoms_near_the_least": 6, "near_means_within_angstrom": 0.35}}, "in_the_top_angstrom_of_a_cell_of_the_bare_face": "2 Ti", "area_angstrom2": 143.5, "film_principal_strains": [0.0535, -0.0121], "angle_as_laid_between_film_shortest_in_plane_bond_and_face_shortest_repeat_degrees": 19.1, "k_mesh": [4, 2, 1], "crystals": ["Ti₅Si₃ is indexed in P63/mcm, with a = 7.432 Å, c = 5.100 Å, as DFT relaxed it. It started from the Crystallography Open Database's entry 1541130, which PET-MAD relaxed first.", "RuAl is indexed in Pm-3m, with a = 2.977 Å, as DFT relaxed it. It started from the Crystallography Open Database's entry 1527371, which PET-MAD relaxed first."], "structure_relaxed_by_PET_MAD": {"cell_angstrom": [[-3.716, 6.436, 0.0], [-14.864, -12.872, 0.0], [0.0, 0.0, 27.784]], "elements": ["Ti", "Ti", "Ti", "Ti", "Ti", "Ti", "Ti", "Ti", "Ti", "Si", "Si", "Si", "Si", "Si", "Si", "Si", "Si", "Si", "Ti", "Ti", "Ti", "Ti", "Ti", "Ti", "Ti", "Ti", "Ti", "Ti", "Ti", "Ti", "Ti", "Ti", "Ti", "Si", "Si", "Si", "Si", "Si", "Si", "Si", "Si", "Si", "Ti", "Ti", "Ti", "Ti", "Ti", "Ti", "Ti", "Ti", "Ti", "Ti", "Ti", "Ti", "Ti", "Ti", "Ti", "Si", "Si", "Si", "Si", "Si", "Si", "Si", "Si", "Si", "Ti", "Ti", "Ti", "Ti", "Ti", "Ti", "Ti", "Ti", "Ti", "Ti", "Ti", "Ti", "Ti", "Ti", "Ti", "Si", "Si", "Si", "Si", "Si", "Si", "Si", "Si", "Si", "Ti", "Ti", "Ti", "Ti", "Ti", "Ti", "Al", "Al", "Al", "Al", "Al", "Al", "Al", "Al", "Al", "Al", "Al", "Ru", "Ru", "Ru", "Ru", "Ru", "Ru", "Ru", "Ru", "Ru", "Ru", "Ru", "Al", "Al", "Al", "Al", "Al", "Al", "Al", "Al", "Al", "Al", "Al", "Ru", "Ru", "Ru", "Ru", "Ru", "Ru", "Ru", "Ru", "Ru", "Ru", "Ru", "Al", "Al", "Al", "Al", "Al", "Al", "Al", "Al", "Al", "Al", "Al", "Ru", "Ru", "Ru", "Ru", "Ru", "Ru", "Ru", "Ru", "Ru", "Ru", "Ru", "Al", "Al", "Al", "Al", "Al", "Al", "Al", "Al", "Al", "Al", "Al", "Ru", "Ru", "Ru", "Ru", "Ru", "Ru", "Ru", "Ru", "Ru", "Ru", "Ru"], "positions_angstrom": [[-16.707, -6.435, 5.673], [-5.559, 0.001, 5.673], [-9.275, -6.435, 5.673], [-12.084, -8.059, 5.672], [-4.653, 4.814, 5.672], [-8.369, -1.622, 5.672], [-12.084, -4.812, 5.672], [-15.8, -11.248, 5.672], [-8.368, 1.624, 5.672], [-14.02, -6.435, 5.5], [-2.872, 0.001, 5.5], [-10.304, 0.001, 5.5], [-13.426, -10.383, 5.5], [-5.994, 2.489, 5.5], [-9.71, -3.947, 5.5], [-13.426, -2.487, 5.503], [-17.142, -8.924, 5.503], [-5.994, -2.487, 5.503], [-14.863, -4.291, 6.614], [-3.716, 2.146, 6.614], [-7.431, -4.291, 6.614], [-14.862, -8.58, 6.614], [-3.714, -2.144, 6.614], [-11.146, -2.144, 6.614], [-12.982, -6.435, 8.087], [-1.835, 0.001, 8.087], [-9.267, 0.001, 8.087], [-13.945, -11.282, 8.088], [-6.514, 1.591, 8.088], [-10.23, -4.845, 8.088], [-10.229, -8.026, 8.089], [-17.661, -8.026, 8.089], [-6.513, -1.59, 8.089], [-15.634, -6.436, 8.052], [-4.486, 0.0, 8.052], [-8.202, -6.436, 8.052], [-12.62, -8.986, 8.053], [-5.188, 3.886, 8.053], [-8.904, -2.55, 8.053], [-12.62, -3.885, 8.052], [-16.336, -10.321, 8.052], [-5.188, -3.885, 8.052], [-14.864, -8.581, 9.327], [-3.716, -2.145, 9.327], [-11.148, -2.145, 9.327], [-14.864, -4.291, 9.327], [-3.716, 2.145, 9.327], [-7.432, -4.291, 9.327], [-16.77, -6.457, 10.547], [-5.56, 0.0, 10.648], [-9.292, -6.439, 10.597], [-12.081, -8.018, 10.627], [-4.625, 4.83, 10.629], [-8.351, -1.603, 10.604], [-12.07, -4.858, 10.541], [-0.94, 1.589, 10.652], [-8.35, 1.608, 10.613], [-14.105, -6.443, 10.721], [-2.914, -0.006, 10.634], [-10.341, 0.015, 10.613], [-13.444, -10.369, 10.55], [-5.965, 2.531, 10.617], [-9.683, -3.926, 10.603], [-13.424, -2.536, 10.674], [-2.231, 3.884, 10.685], [-5.962, -2.521, 10.623], [-15.056, -4.18, 11.912], [-3.739, 2.118, 11.917], [-7.417, -4.268, 11.875], [-14.729, -8.7, 11.986], [-3.717, -2.143, 11.9], [-11.112, -2.142, 11.824], [-12.947, -6.465, 13.34], [-1.805, -0.027, 13.243], [-9.273, -0.002, 13.212], [-14.007, -11.333, 13.314], [-6.485, 1.547, 13.168], [-10.265, -4.854, 13.158], [-10.242, -8.009, 13.365], [-2.888, 4.873, 13.34], [-6.445, -1.594, 13.202], [-15.664, -6.534, 12.935], [-4.436, 0.003, 13.261], [-8.214, -6.411, 13.108], [-12.675, -9.036, 13.748], [-5.203, 3.842, 13.097], [-8.892, -2.56, 13.235], [-12.667, -3.92, 12.926], [-1.556, 2.543, 13.176], [-5.132, -3.902, 13.176], [-15.18, -8.654, 14.636], [-3.596, -2.142, 14.476], [-11.248, -2.228, 14.254], [-14.831, -4.598, 14.32], [-3.821, 2.187, 14.622], [-7.37, -4.27, 14.389], [-5.322, -2.835, 16.118], [-7.637, -1.379, 15.944], [-9.303, -5.664, 15.885], [-10.287, -0.352, 15.996], [-11.868, -4.375, 15.9], [-13.321, -8.13, 16.245], [-14.631, -2.965, 16.258], [-16.211, -6.516, 15.861], [-17.773, -12.823, 15.94], [-18.752, -6.305, 15.813], [-6.178, 2.162, 15.943], [-1.434, -2.067, 15.534], [-5.43, -0.209, 15.524], [-7.223, -4.318, 16.576], [-8.367, 1.228, 15.343], [-9.619, -2.999, 15.855], [-11.366, -6.924, 15.546], [-12.506, -1.748, 16.055], [-13.96, -5.735, 16.075], [-16.36, -10.739, 15.648], [-16.965, -4.166, 15.821], [-17.452, -8.535, 15.896], [-4.053, -0.586, 18.154], [-6.632, 0.605, 18.051], [-8.458, -3.251, 18.257], [-9.196, 1.823, 18.214], [-11.043, -2.326, 18.09], [-12.683, -6.319, 18.172], [-10.087, -7.518, 18.14], [-15.445, -5.114, 18.126], [-17.104, -9.404, 18.197], [-14.46, -10.452, 18.105], [-19.769, -8.186, 18.113], [-7.12, 3.283, 17.921], [-6.207, -1.962, 18.115], [-11.606, 0.22, 18.098], [-8.882, -0.759, 18.021], [-10.504, -4.911, 18.017], [-12.248, -8.942, 18.196], [-13.215, -3.751, 18.099], [-15.042, -7.841, 17.943], [-16.576, -12.088, 18.028], [-17.601, -6.587, 18.036], [-4.34, 2.068, 17.626], [-4.801, -2.572, 20.179], [-7.504, -1.402, 20.179], [-9.193, -5.497, 20.179], [-10.206, -0.231, 20.179], [-11.895, -4.327, 20.179], [-13.584, -8.423, 20.179], [-14.598, -3.157, 20.179], [-16.287, -7.253, 20.179], [-17.976, -11.348, 20.179], [-18.989, -6.082, 20.179], [-5.815, 2.694, 20.179], [-2.606, -1.109, 20.179], [-5.308, 0.061, 20.179], [-6.997, -4.035, 20.179], [-8.01, 1.231, 20.179], [-9.7, -2.864, 20.179], [-11.388, -6.96, 20.179], [-12.402, -1.694, 20.179], [-14.091, -5.79, 20.179], [-15.78, -9.886, 20.179], [-16.793, -4.62, 20.179], [-18.482, -8.715, 20.179], [-3.957, -0.524, 22.284], [-6.659, 0.646, 22.284], [-8.348, -3.45, 22.284], [-9.362, 1.816, 22.284], [-11.051, -2.279, 22.284], [-12.74, -6.375, 22.284], [-10.037, -7.545, 22.284], [-15.442, -5.205, 22.284], [-17.131, -9.3, 22.284], [-14.429, -10.471, 22.284], [-19.834, -8.13, 22.284], [-7.166, 3.279, 22.284], [-6.152, -1.987, 22.284], [-11.557, 0.354, 22.284], [-8.855, -0.817, 22.284], [-10.544, -4.912, 22.284], [-12.233, -9.008, 22.284], [-13.246, -3.742, 22.284], [-14.936, -7.838, 22.284], [-16.624, -11.934, 22.284], [-17.638, -6.668, 22.284], [-4.463, 2.109, 22.284]]}, "structure_relaxed_by_DFT": {"cell_angstrom": [[-3.716, 6.436, 0.0], [-14.864, -12.872, 0.0], [0.0, 0.0, 27.784]], "elements": ["Ti", "Ti", "Ti", "Ti", "Ti", "Ti", "Ti", "Ti", "Ti", "Si", "Si", "Si", "Si", "Si", "Si", "Si", "Si", "Si", "Ti", "Ti", "Ti", "Ti", "Ti", "Ti", "Ti", "Ti", "Ti", "Ti", "Ti", "Ti", "Ti", "Ti", "Ti", "Si", "Si", "Si", "Si", "Si", "Si", "Si", "Si", "Si", "Ti", "Ti", "Ti", "Ti", "Ti", "Ti", "Ti", "Ti", "Ti", "Ti", "Ti", "Ti", "Ti", "Ti", "Ti", "Si", "Si", "Si", "Si", "Si", "Si", "Si", "Si", "Si", "Ti", "Ti", "Ti", "Ti", "Ti", "Ti", "Ti", "Ti", "Ti", "Ti", "Ti", "Ti", "Ti", "Ti", "Ti", "Si", "Si", "Si", "Si", "Si", "Si", "Si", "Si", "Si", "Ti", "Ti", "Ti", "Ti", "Ti", "Ti", "Al", "Al", "Al", "Al", "Al", "Al", "Al", "Al", "Al", "Al", "Al", "Ru", "Ru", "Ru", "Ru", "Ru", "Ru", "Ru", "Ru", "Ru", "Ru", "Ru", "Al", "Al", "Al", "Al", "Al", "Al", "Al", "Al", "Al", "Al", "Al", "Ru", "Ru", "Ru", "Ru", "Ru", "Ru", "Ru", "Ru", "Ru", "Ru", "Ru", "Al", "Al", "Al", "Al", "Al", "Al", "Al", "Al", "Al", "Al", "Al", "Ru", "Ru", "Ru", "Ru", "Ru", "Ru", "Ru", "Ru", "Ru", "Ru", "Ru", "Al", "Al", "Al", "Al", "Al", "Al", "Al", "Al", "Al", "Al", "Al", "Ru", "Ru", "Ru", "Ru", "Ru", "Ru", "Ru", "Ru", "Ru", "Ru", "Ru"], "positions_angstrom": [[-16.707, -6.435, 5.673], [-5.559, 0.001, 5.673], [-9.275, -6.435, 5.673], [-12.084, -8.059, 5.672], [-4.653, 4.814, 5.672], [-8.369, -1.622, 5.672], [-12.084, -4.812, 5.672], [-15.8, -11.248, 5.672], [-8.368, 1.624, 5.672], [-14.02, -6.435, 5.5], [-2.872, 0.001, 5.5], [-10.304, 0.001, 5.5], [-13.426, -10.383, 5.5], [-5.994, 2.489, 5.5], [-9.71, -3.947, 5.5], [-13.426, -2.487, 5.503], [-17.142, -8.924, 5.503], [-5.994, -2.487, 5.503], [-14.863, -4.291, 6.614], [-3.716, 2.146, 6.614], [-7.431, -4.291, 6.614], [-14.862, -8.58, 6.614], [-3.714, -2.144, 6.614], [-11.146, -2.144, 6.614], [-12.982, -6.435, 8.087], [-1.835, 0.001, 8.087], [-9.267, 0.001, 8.087], [-13.945, -11.282, 8.088], [-6.514, 1.591, 8.088], [-10.23, -4.845, 8.088], [-10.229, -8.026, 8.089], [-17.661, -8.026, 8.089], [-6.513, -1.59, 8.089], [-15.634, -6.436, 8.052], [-4.486, 0.0, 8.052], [-8.202, -6.436, 8.052], [-12.62, -8.986, 8.053], [-5.188, 3.886, 8.053], [-8.904, -2.55, 8.053], [-12.62, -3.885, 8.052], [-16.336, -10.321, 8.052], [-5.188, -3.885, 8.052], [-14.864, -8.581, 9.327], [-3.716, -2.145, 9.327], [-11.148, -2.145, 9.327], [-14.864, -4.291, 9.327], [-3.716, 2.145, 9.327], [-7.432, -4.291, 9.327], [-16.748, -6.461, 10.517], [-5.564, 0.002, 10.626], [-9.292, -6.437, 10.576], [-12.081, -8.022, 10.614], [-4.62, 4.847, 10.586], [-8.353, -1.598, 10.585], [-12.079, -4.844, 10.508], [-0.942, 1.59, 10.605], [-8.344, 1.595, 10.593], [-14.097, -6.446, 10.724], [-2.913, -0.004, 10.612], [-10.346, 0.015, 10.598], [-13.441, -10.377, 10.541], [-5.96, 2.536, 10.613], [-9.682, -3.92, 10.599], [-13.422, -2.534, 10.68], [-2.23, 3.887, 10.691], [-5.965, -2.524, 10.602], [-15.037, -4.188, 11.884], [-3.733, 2.116, 11.902], [-7.418, -4.284, 11.861], [-14.72, -8.69, 11.967], [-3.723, -2.137, 11.876], [-11.119, -2.134, 11.801], [-12.937, -6.456, 13.338], [-1.784, -0.015, 13.198], [-9.258, -0.011, 13.187], [-14.011, -11.352, 13.253], [-6.485, 1.534, 13.119], [-10.264, -4.846, 13.162], [-10.229, -8.01, 13.327], [-2.867, 4.87, 13.362], [-6.441, -1.59, 13.159], [-15.646, -6.542, 12.92], [-4.42, 0.018, 13.224], [-8.206, -6.405, 13.125], [-12.665, -9.034, 13.718], [-5.202, 3.844, 13.054], [-8.893, -2.56, 13.175], [-12.668, -3.913, 12.888], [-1.537, 2.541, 13.111], [-5.122, -3.912, 13.159], [-15.161, -8.71, 14.611], [-3.602, -2.14, 14.425], [-11.251, -2.248, 14.217], [-14.82, -4.596, 14.286], [-3.777, 2.228, 14.594], [-7.376, -4.248, 14.349], [-5.34, -2.832, 16.076], [-7.63, -1.311, 15.895], [-9.276, -5.679, 15.761], [-10.283, -0.372, 15.922], [-11.814, -4.395, 15.822], [-13.297, -8.1, 16.167], [-14.642, -2.949, 16.184], [-16.198, -6.53, 15.799], [-17.768, -12.836, 15.879], [-18.723, -6.347, 15.673], [-6.177, 2.13, 15.89], [-1.463, -2.098, 15.49], [-5.425, -0.224, 15.462], [-7.243, -4.361, 16.551], [-8.402, 1.254, 15.354], [-9.547, -2.975, 15.782], [-11.338, -6.903, 15.546], [-12.513, -1.758, 16.01], [-13.943, -5.711, 16.029], [-16.328, -10.768, 15.635], [-17.004, -4.169, 15.781], [-17.472, -8.557, 15.84], [-4.025, -0.572, 18.098], [-6.631, 0.616, 18.01], [-8.426, -3.192, 18.193], [-9.17, 1.86, 18.148], [-11.014, -2.335, 18.026], [-12.639, -6.304, 18.1], [-10.082, -7.495, 18.073], [-15.442, -5.097, 18.062], [-17.095, -9.388, 18.137], [-14.45, -10.431, 18.052], [-19.741, -8.153, 18.048], [-7.1, 3.31, 17.853], [-6.195, -1.934, 18.047], [-11.574, 0.2, 18.015], [-8.876, -0.74, 17.968], [-10.454, -4.881, 17.938], [-12.235, -8.944, 18.114], [-13.188, -3.747, 17.999], [-15.036, -7.845, 17.865], [-16.55, -12.045, 17.958], [-17.592, -6.56, 17.959], [-4.331, 2.093, 17.565], [-4.787, -2.563, 20.098], [-7.49, -1.393, 20.098], [-9.179, -5.489, 20.098], [-10.192, -0.223, 20.098], [-11.881, -4.318, 20.098], [-13.57, -8.414, 20.098], [-14.584, -3.148, 20.098], [-16.273, -7.244, 20.098], [-17.962, -11.34, 20.098], [-18.975, -6.074, 20.098], [-5.801, 2.703, 20.098], [-2.592, -1.1, 20.098], [-5.294, 0.07, 20.098], [-6.983, -4.026, 20.098], [-7.996, 1.24, 20.098], [-9.686, -2.856, 20.098], [-11.375, -6.951, 20.098], [-12.388, -1.685, 20.098], [-14.077, -5.781, 20.098], [-15.766, -9.877, 20.098], [-16.78, -4.611, 20.098], [-18.469, -8.707, 20.098], [-3.943, -0.515, 22.203], [-6.645, 0.655, 22.203], [-8.334, -3.441, 22.203], [-9.348, 1.825, 22.203], [-11.037, -2.27, 22.203], [-12.726, -6.366, 22.203], [-10.023, -7.536, 22.203], [-15.428, -5.196, 22.203], [-17.117, -9.292, 22.203], [-14.415, -10.462, 22.203], [-19.82, -8.121, 22.203], [-7.152, 3.288, 22.203], [-6.139, -1.978, 22.203], [-11.544, 0.362, 22.203], [-8.841, -0.808, 22.203], [-10.53, -4.904, 22.203], [-12.219, -8.999, 22.203], [-13.232, -3.733, 22.203], [-14.922, -7.829, 22.203], [-16.611, -11.925, 22.203], [-17.624, -6.659, 22.203], [-4.45, 2.118, 22.203]]}, "notes_on_the_results": {"warnings": ["The first layer's atoms have moved sideways against one another by 0.6 Å in rms, so that layer has turned or rearranged under the rest of the film, and the results are for that structure. In PET-MAD this placing takes 3.25 J/m² to part, against a median of 3.19 for all 16.", "By PET-MAD's energies of known phases, these two would react, by 0.11 eV an atom. This is their contact before any new phase has grown."]}, "run_times": ["search of a film's placings with PET-MAD (184 atoms): 285 s on 16 vCPUs (AMD EPYC).", "r²SCAN+rVV10 relaxation of a slab, 5 runs (88 to 184 atoms): 102 to 1,982 s each on 16 vCPUs (AMD EPYC, Intel Xeon)."]}